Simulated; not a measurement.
{"formula": "Sc5TeSe4", "space_group": "Immm", "property": "optical response and colour of a metal", "method": {"name": "r²SCAN", "program": "dft", "known_error": "In our tests on 21 metals, its reflectance near 633 nm missed the measured one by 4 percentage points in the median, but by 19 to 28 in copper, TiN and AuAl₂, and in an earlier test by 38 in VN."}, "notes": ["The spectrum is that of independent particles, without local fields or spin–orbit coupling. The free electrons' damping isn't calculated, but taken as 0.1 eV. The transitions between bands are smeared by 0.1 eV, and their lifetimes, which would smooth peaks and dips, are left out.", "A reflectance is a flat surface's at normal incidence, and the colour is that of its mirror reflection in daylight. They and ε are means over polarisations. The film is free-standing and has that mean ε, and the sunlight is AM1.5G. The sphere is far smaller than the wavelength, and a value for a range is a mean over photon energy. The dip is the lowest clear local minimum from 390 to 750 nm, and its place is only rough.", "The lowest plasmon is taken as the first energy at which ε₁ rises through zero with an ε₂ under 2, or under 5 if that zero is sharp. The strongest peak of energy loss can lie far higher."], "structure": {"cell": {"a": 3.916, "b": 5.567, "c": 19.623}, "sites": [["Sc", "2a", 0, 0, 0], ["Sc", "4i", 0, 0, 0.199], ["Sc", "4i", 0, 0, 0.3886], ["Te", "2d", 0.5, 0, 0.5], ["Se", "4j", 0.5, 0, 0.1003], ["Se", "4j", 0.5, 0, 0.2955]], "relaxed_in": "r²SCAN", "starting_structure": "a calculated one from the Alexandria database"}, "values": {"unscreened_plasma_energy_of_free_electrons_eV": 5.0, "least_unscreened_plasma_energy_over_polarisations_eV": 4.48, "polarisation_of_plasmon_and_onset": "along b", "lowest_plasmon_eV": 2.34, "interband_onset_eV": null, "width_of_clear_window_above_plasmon_eV": 0.0, "reflectance_percent": {"450 nm": 10, "550 nm": 34, "633 nm": 57, "650 nm": 60}, "permittivity_at_633_nm": {"ε1": -3.3, "ε2": 2.8}, "dip_in_reflectance": {"wavelength_nm": 480, "reflectance_percent": 5}, "interband_ε2": {"0.5 eV": 29, "0.75 eV": 9.6, "1 eV": 5.7, "1.25 eV": 4.4, "1.5 eV": 3.7, "2 eV": 2.4, "3 eV": 2.2, "5 eV": 8.7}, "plasmonic_quality_−ε1/ε2_at_633_nm": 1.1, "colour_CIELAB": {"L*": 65, "a*": 19, "b*": 47, "C*": 51}, "sunlight_absorbed_by_an_opaque_piece_percent": 41, "daylight_through_a_10_nm_film_percent": 80, "width_of_hyperbolic_range_eV": 0.0, "absorption_of_a_small_sphere_in_water_um2_per_um3": {"400 to 700 nm": 33, "700 to 1350 nm": 12}, "mean_interband_ε2_from_800_to_2500_nm": 8.3}, "ground_state": {"method": "r²SCAN", "program": "dft", "energy_above_hull_meV_per_atom": 74, "magnetic_order": "none"}, "notes_on_the_results": {"notes": ["The free electrons' plasma energy is 5.00 eV (5.0 along a, 5.5 along b and 4.5 along c). The plasmon is given for light polarised along b, where the crystal conducts best. With the transitions between bands, the lowest plasmon lies at 2.34 eV, where that polarisation's ε₁ rises through zero and ε₂, with the free electrons' part, is 1.6. By axis, the lowest plasmons are: 2.40 eV along a, 2.34 eV along b and 2.41 eV along c.", "Up to 8 eV, the mean ε₂ of the transitions between bands has a local peak of 8.7 at 5.1 eV. For light polarised along b, the ε₂ of the transitions between bands is already over 1 at 0.3 eV, the lowest energy that is looked at, so no onset is given. It is over 1 at the plasmon, so no clear window, in which it would stay under 1, opens there.", "At 633 nm, depending on the polarisation, it reflects 55% along a, 55% along b and 61% along c, a contrast of 6 points.", "Between 0.5 and 5 eV, a small sphere of it in water absorbs with its most prominent peak at 2.01 eV, where its cross-section for each volume is 73 μm² per μm³ and ε is −3.4 + 2.8i for the polarisation that absorbs most. The sphere's plasmon needs ε₁ near −3.5 and a small ε₂.", "From 7.37 eV to 7.55 eV, ε₁ is negative for one polarisation and positive for another, and that is the widest of several such stretches. But to count as hyperbolic it has to be larger in size than ε₂ in both, and no such range is 0.05 eV wide. Within that stretch it comes nearest at 7.45 eV, where ε is 0.52 + 7.7i along a, −0.11 + 7.1i along b and −0.50 + 7.4i along c."]}, "run_times": {"this_property": ["r²SCAN single point with independent-particle optics (10 atoms, 336 k-points, 86 empty bands): 31 min on 16 vCPUs (AMD EPYC)."]}}